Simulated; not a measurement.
{"formula": "Ba2Mg3F10", "space_group": "C2/m", "property": "electronic permittivity and Born charges", "method": {"name": "HSE06 perturbation theory, with the ions held, on the structure from r²SCAN", "program": "dft", "known_error": "In our tests of HSE06 on 19 crystals without moments, the electronic permittivity was typically 2% from the measured one, and at worst 35% too low."}, "notes": ["The indices and the reflectance, at normal incidence, hold well below the gap and above the vibrations, and the polarisability is by Clausius and Mossotti's relation. A single permittivity is a mean over directions, and the single index and the reflectance follow from the mean electronic permittivity. The principal indices are listed lowest first, and the birefringence is their spread.", "Tensors have x along a and y in the plane of a and b, and a Born tensor is that of the atom at its site's listed position, with a row for each direction of the field. An element's sites are numbered in the structure's order.", "The structure's stability wasn't tested in HSE06.", "The remaining notes are on the crystal's structure and ground state.", "The gap of a halide in r²SCAN is typically 25 to 35% too narrow, by our tests."], "values": {"electronic_permittivity": 2.18, "refractive_index": 1.48, "principal_refractive_indices": [1.471, 1.48, 1.482], "birefringence": 0.011, "reflectance_below_the_gap": 0.037, "electronic_polarisability_Å3_per_formula_unit": 13.4, "electronic_permittivity_tensor": [[2.18, 0, -0.01], [0, 2.2, 0], [-0.01, 0, 2.17]], "born_charges_e": [{"site": "Ba1", "mean": 2.62, "tensor": [[2.71, 0, -0.11], [0, 2.59, 0], [-0.12, 0, 2.57]]}, {"site": "Ba2", "mean": 2.61, "tensor": [[2.57, 0, -0.07], [0, 2.65, 0], [-0.08, 0, 2.62]]}, {"site": "Mg1", "mean": 2.04, "tensor": [[2.14, 0, -0.02], [0, 2.06, 0], [0, 0, 1.91]]}, {"site": "Mg2", "mean": 2.01, "tensor": [[1.89, 0, 0.01], [0, 2.11, 0], [0.02, 0, 2.03]]}, {"site": "Mg3", "mean": 2.07, "tensor": [[2.12, 0, 0.08], [0, 2.08, 0], [0.09, 0, 2.03]]}, {"site": "F1", "mean": -1.15, "tensor": [[-1.12, 0.04, 0], [0.05, -1.2, -0.04], [0, -0.04, -1.12]]}, {"site": "F2", "mean": -1.15, "tensor": [[-1.27, 0, -0.2], [0, -1.21, 0], [-0.2, 0, -0.98]]}, {"site": "F3", "mean": -1.08, "tensor": [[-1.19, 0, 0.11], [0, -1.02, 0], [0.08, 0, -1.03]]}, {"site": "F4", "mean": -1.17, "tensor": [[-1.08, 0, 0.02], [0, -1.19, 0], [0.02, 0, -1.23]]}, {"site": "F5", "mean": -1.15, "tensor": [[-0.99, 0, -0.01], [0, -1.21, 0], [-0.01, 0, -1.24]]}, {"site": "F6", "mean": -1.05, "tensor": [[-0.86, 0, -0.02], [0, -1.06, 0], [-0.01, 0, -1.23]]}, {"site": "F7", "mean": -1.12, "tensor": [[-1.2, -0.02, -0.03], [-0.01, -1.07, 0.01], [-0.04, 0.01, -1.09]]}, {"site": "F8", "mean": -1.19, "tensor": [[-1.27, 0.09, 0.13], [0.09, -1.23, -0.07], [0.14, -0.06, -1.07]]}]}, "structure": {"cell": {"a": 18.487, "b": 5.931, "c": 7.783, "beta": 112}, "sites": [["Ba", "4i", 0.1143, 0, 0.7203], ["Ba", "4i", 0.2172, 0, 0.3154], ["Mg", "4g", 0, 0.2465, 0], ["Mg", "4i", 0.3227, 0, 0.984], ["Mg", "4i", 0.4262, 0, 0.5456], ["F", "4e", 0.25, 0.25, 0], ["F", "4h", 0, 0.2805, 0.5], ["F", "4i", 0.0168, 0, 0.1801], ["F", "4i", 0.2634, 0, 0.7195], ["F", "4i", 0.3664, 0, 0.2566], ["F", "4i", 0.4781, 0, 0.8179], ["F", "8j", 0.1107, 0.2473, 0.0263], ["F", "8j", 0.148, 0.262, 0.4736]], "relaxed_in": "r²SCAN", "starting_structure": "a calculated one from the Materials Project"}, "ground_state": {"method": "r²SCAN", "program": "dft", "energy_above_hull_meV_per_atom": 0, "magnetic_order": "none"}, "run_times": {"this_property": ["HSE06 single point (30 atoms, 9 k-points): 24 s on 16 vCPUs (AMD EPYC).", "HSE06 DFPT permittivity and Born charges with their ground state (30 atoms, 9 k-points): 8.6 min on 16 vCPUs (AMD EPYC).", "Together these used 2.4 vCPU-hours."]}}